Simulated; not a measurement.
{"formula": "Cs3OBr", "space_group": "P6_3/mmc", "property": "spin–orbit splittings at the band edges", "method": {"name": "r²SCAN with spin–orbit coupling", "program": "dft", "known_error": "In our tests on 11 semiconductors with no atom heavier than tellurium, r²SCAN's split-off energies were typically 5% under the measured ones (in Carrier and Wei, arXiv:cond-mat/0403409), while its gaps are usually too narrow, and its spin splittings have had only one test against measurement (Sakano et al., arXiv:1205.3005)."}, "notes": ["The bands, and so the gap, were made self-consistent with spin–orbit coupling, with no atom moved.", "The crystal has an inversion, which with time reversal keeps every level twofold, so no band's spins are split.", "The remaining notes are on the crystal's structure and ground state.", "The gap in r²SCAN+rVV10 is typically 20 to 30% too narrow, by our tests."], "values": {"r²SCAN_gap_without_the_coupling_eV": 2.3, "r²SCAN_gap_with_the_coupling_eV": 2.29, "valence_top_at": "M", "conduction_bottom_at": "Γ", "valence_spin_splitting_meV": 0, "valence_spin_splitting_coefficient_α_eV_Å": 0, "conduction_spin_splitting_meV": 0, "conduction_spin_splitting_coefficient_α_eV_Å": 0}, "structure": {"cell": {"a": 7.712, "c": 6.981}, "sites": [["Cs", "6h", 0.8382, 0.6764, 0.25], ["O", "2a", 0, 0, 0], ["Br", "2c", "1/3", "2/3", 0.25]], "relaxed_in": "r²SCAN+rVV10", "starting_structure": "a calculated one from the Materials Project"}, "ground_state": {"method": "r²SCAN+rVV10", "program": "dft", "energy_above_hull_meV_per_atom": 0, "magnetic_order": "none"}, "notes_on_the_results": {"notes": ["Without the coupling, neither edge is a threefold level that lies clear of the other bands, so no split-off energy is given."]}, "run_times": {"this_property": ["r²SCAN single point, 2 runs (10 atoms): 8 s (36 k-points) and 25 s (150 k-points) on 4 vCPUs (Intel Xeon).", "r²SCAN single point with band energies, 2 runs (10 atoms, 36 k-points): 8 s (bands at 37 k-points) and 10 s (bands at 8 k-points) on 4 vCPUs.", "r²SCAN+SOC single point with band energies (10 atoms, 36 k-points, with a search for the band edges over many further k-points): 5 s on 16 vCPUs (AMD EPYC).", "Together these used 4.7 vCPU-minutes."]}}